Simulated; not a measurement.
{"material": "amorphous SiO₂/largely crystalline HfO₂ with an oxide layer of 75% W and 25% Lu", "family": "dipole layers between amorphous silica and largely crystalline hafnia", "design": {"dopant": "Lu", "codopant": "W", "share": 75}, "added_cations_1e14_per_cm2": {"Lu": 1.81, "W": 5.44}, "method": "Learned potentials made this structure. NEP89 quenched the two films, and PET-MAD relaxed them, and then, with every mass set to 25 u, melted the middle of the stack at 5000 K, held it at 3200 K for 4.5 ps, cooled it to 1400 K in 9 ps and then to 100 K, and relaxed it. r²SCAN at 500 eV (PAW, Γ point, dipole correction) then relaxed it for up to 12 steps, towards 0.12 eV/Å. Atoms tagged 0 stayed where the potentials put them, and those tagged 2 moved as one body. The undoped stacks' and crystalline oxides' values were calculated beforehand in the DFT code, with the same PAW files. A threshold shift is the vacuum step of a blank, which is the same stack with a layer of HfO₂, less this stack's.", "check_against_measurements": "This method missed its check: for six elements, differences between mean shifts were 0.32 V off, where 0.25 was allowed and predicting no change gives 0.44. That supports a large change's direction, and not its size. The other quantities are unchecked. No measured shift was compared for Lu. No measured shift was compared for W.", "limits": "There is no silicon channel, gate metal or fixed charge, and the layer was put at the interface by hand. The potentials have no explicit long-range electrostatics. PET-MAD's energies favour large dipoles more than r²SCAN's do, so it probably exaggerates differences between layers. The slab's free faces can set its gap. The melt's height is fixed by an assumed volume for each oxide, which the added thickness mostly repeats.", "note": "This is one small glass. Its step scatters from glass to glass by 0.6 to 1.2 V, depending on the layer, so only the mean of many is a prediction. A state's shares are as the DFT code divides it among the atoms, and another division would give other shares.", "zero_of_the_shifts": "The blank only adds HfO₂ to HfO₂, which should shift nothing, yet its vacuum step lies 0.26 ± 0.05 V from that of the stack with no layer, for an unknown cause. So the zero of these shifts is unsure by about that much, and those from the blank were mostly more negative than the measured ones. This layer's mean shift is negative from the blank and positive from the stack with no layer, so the calculation doesn't show which way it moves a threshold.", "threshold_shift_of_all_cells_V": {"mean": -0.038, "standard_error": 0.074, "cells": 126, "mean_from_the_stack_with_no_layer": 0.243}, "r2SCAN": {"vacuum_step_hafnia_less_silica_eV": -0.855, "slab_gap_eV": 2.514, "highest_filled_state_shares": {"O": 0.95, "Si": 0.0, "Hf": 0.05, "W": 0.0, "Lu": 0.0}, "lowest_empty_state_shares": {"O": 0.39, "Si": 0.01, "Hf": 0.03, "W": 0.56, "Lu": 0.01}, "threshold_shift_V": -0.716, "largest_force_left_eV_per_angstrom": 0.104, "dopants": {"Lu": {"effective_coordination_number": 5.3, "oxygen_bond_angstrom": 2.236, "share_of_its_oxygens_on_Si": 0.27, "share_of_its_oxygens_on_Hf": 0.27}, "W": {"effective_coordination_number": 4.74, "oxygen_bond_angstrom": 1.839, "share_of_its_oxygens_on_Si": 0.14, "share_of_its_oxygens_on_Hf": 0.66}}, "Si_O_Si_bridges": 45, "oxygens_on_one_Si": 6, "O_O_bonds": 0}, "structure_from_the_learned_potentials": {"cell_angstrom": [10.5, 10.5, 30.0], "elements": "O Si Si O O Si Si O O Si O O O O O O Si Si O O O O O Si O O O O O Si O O Si Si Si O O O O O Si O Si O O Si O Si O O O O O O Si Si Si O Si O Si O O O O O Si Si Si O O O O O O O Hf O O Hf Hf O Hf O Hf O O Hf O O O Hf O O Hf O Hf O O Hf O O O O Hf O O O Hf Hf O O O Hf O Hf O Hf O O O Hf O Hf O Hf O O O Hf O O Hf O O Hf O Hf O O O Hf O O O W O O O O O W O W O O O O O O W W O W O Lu O O O O O O Lu", "tags": "01110110100100100000110011110000010110001101001101000110001101001101100012212112121121211212222111121122221221122221211121122112121112212211212211111111111111111111111111111", "positions_angstrom": [[3.617, 1.126, 7.244], [0.819, 1.487, 11.086], [8.397, 1.105, 11.714], [8.194, 0.926, 10.126], [2.63, 7.328, 5.418], [6.853, 6.519, 11.476], [4.585, 1.621, 13.121], [6.095, 4.151, 5.654], [8.729, 4.459, 14.107], [1.507, 3.139, 6.04], [9.418, 0.23, 5.871], [1.634, 8.083, 9.804], [2.141, 4.634, 5.801], [0.182, 6.115, 5.863], [6.101, 3.08, 10.087], [10.441, 2.784, 5.708], [6.279, 2.517, 5.845], [1.749, 6.162, 6.194], [7.219, 9.412, 6.723], [8.988, 1.961, 7.794], [4.345, 0.596, 11.898], [9.956, 1.415, 12.039], [2.459, 2.173, 5.144], [8.832, 9.543, 6.824], [6.645, 4.993, 11.987], [3.935, 9.262, 10.135], [0.002, 6.264, 10.9], [1.308, 7.878, 12.495], [9.32, 8.074, 6.428], [2.61, 7.685, 8.513], [4.846, 8.746, 6.184], [6.202, 2.205, 7.444], [6.778, 5.261, 6.645], [8.694, 8.73, 12.453], [9.443, 6.507, 6.799], [0.275, 1.213, 9.583], [7.564, 2.412, 12.187], [1.699, 2.822, 7.635], [9.465, 6.393, 8.431], [7.808, 2.2, 5.393], [0.614, 7.791, 11.016], [5.428, 7.195, 11.074], [3.26, 8.761, 5.961], [9.217, 4.234, 10.448], [5.09, 1.649, 5.128], [9.194, 1.832, 6.169], [3.17, 1.402, 9.65], [3.321, 0.19, 10.721], [9.324, 9.931, 8.323], [7.838, 6.496, 10.222], [3.969, 6.852, 8.827], [2.619, 8.9, 7.439], [6.53, 4.688, 8.145], [1.826, 0.203, 11.391], [6.388, 3.417, 11.642], [3.077, 2.262, 8.271], [6.088, 8.315, 7.09], [6.265, 6.781, 6.6], [9.234, 5.731, 9.899], [1.351, 2.965, 11.349], [3.602, 1.123, 5.613], [5.1, 3.031, 12.548], [8.343, 5.433, 6.3], [1.749, 6.509, 7.801], [8.016, 10.203, 12.478], [7.574, 7.553, 12.514], [5.746, 3.326, 8.522], [9.326, 0.91, 8.967], [4.854, 7.929, 9.77], [5.972, 8.356, 8.723], [3.092, 10.142, 5.111], [4.138, 3.494, 8.371], [2.606, 4.441, 19.943], [0.251, 7.897, 22.866], [0.3, 9.648, 24.821], [1.258, 2.549, 21.249], [1.666, 9.647, 23.346], [6.8, 9.714, 21.25], [9.297, 5.829, 20.832], [6.914, 2.64, 23.364], [10.214, 7.657, 20.69], [5.503, 0.895, 22.876], [0.415, 4.444, 20.686], [6.502, 0.966, 19.171], [9.506, 4.391, 24.456], [9.086, 4.561, 17.003], [8.358, 9.644, 24.886], [9.688, 2.618, 18.062], [2.392, 6.226, 17.18], [8.026, 4.39, 23.078], [1.316, 7.965, 19.367], [6.914, 6.141, 23.364], [3.101, 9.645, 24.88], [8.36, 6.144, 24.886], [1.665, 2.646, 23.343], [9.539, 9.632, 21.014], [5.682, 7.927, 20.649], [9.759, 8.712, 11.2], [9.399, 0.899, 19.179], [6.918, 9.642, 23.36], [0.496, 3.049, 16.524], [1.693, 9.732, 21.208], [5.544, 2.64, 24.837], [5.499, 4.39, 22.878], [1.664, 6.147, 23.346], [2.78, 7.897, 23.062], [1.32, 6.235, 21.164], [8.029, 7.892, 23.073], [9.504, 7.893, 24.456], [7.53, 4.394, 20.577], [6.626, 6.181, 21.145], [5.5, 7.886, 22.877], [8.359, 2.64, 24.889], [9.506, 0.894, 24.455], [5.545, 6.139, 24.837], [1.478, 9.684, 16.905], [0.249, 4.396, 22.864], [5.335, 1.0, 20.81], [10.248, 6.754, 15.863], [9.06, 8.163, 19.01], [0.302, 2.646, 24.822], [2.376, 6.285, 19.11], [6.826, 2.634, 21.287], [4.247, 4.394, 24.458], [5.544, 9.643, 24.827], [0.839, 5.142, 16.628], [7.206, 9.437, 15.994], [2.783, 0.894, 23.06], [10.118, 9.439, 16.676], [4.248, 7.893, 24.458], [4.1, 2.602, 20.961], [3.81, 7.496, 19.911], [0.369, 0.704, 20.585], [2.779, 4.399, 23.062], [0.3, 6.144, 24.822], [8.008, 9.872, 19.61], [0.254, 0.9, 22.864], [4.249, 0.893, 24.457], [9.579, 8.411, 13.817], [4.1, 2.981, 18.149], [8.031, 0.893, 23.069], [6.27, 2.48, 17.72], [3.102, 2.646, 24.873], [3.102, 6.147, 24.877], [6.555, 8.534, 19.007], [7.892, 4.759, 15.645], [0.647, 2.752, 13.92], [4.456, 9.141, 15.288], [1.791, 8.329, 15.202], [6.707, 4.046, 18.866], [6.445, 3.743, 15.939], [2.88, 9.365, 19.67], [3.297, 1.913, 14.059], [2.996, 2.68, 19.491], [0.882, 5.689, 13.852], [3.218, 9.061, 17.921], [5.757, 0.872, 14.003], [1.273, 2.316, 18.869], [7.432, 6.455, 15.765], [3.494, 0.749, 19.519], [5.705, 10.277, 15.513], [1.852, 2.515, 15.141], [1.312, 10.328, 18.893], [0.628, 7.431, 14.228], [8.089, 2.012, 17.139], [10.381, 4.129, 12.292], [1.871, 0.894, 16.052], [2.48, 4.12, 15.597], [4.348, 9.6, 20.885], [5.184, 0.933, 16.758], [9.294, 3.46, 19.894], [0.572, 5.162, 18.64], [8.636, 8.023, 16.879]]}, "structure_after_r2SCAN": {"cell_angstrom": [10.5, 10.5, 30.0], "elements": "O Si Si O O Si Si O O Si O O O O O O Si Si O O O O O Si O O O O O Si O O Si Si Si O O O O O Si O Si O O Si O Si O O O O O O Si Si Si O Si O Si O O O O O Si Si Si O O O O O O O Hf O O Hf Hf O Hf O Hf O O Hf O O O Hf O O Hf O Hf O O Hf O O O O Hf O O O Hf Hf O O O Hf O Hf O Hf O O O Hf O Hf O Hf O O O Hf O O Hf O O Hf O Hf O O O Hf O O O W O O O O O W O W O O O O O O W W O W O Lu O O O O O O Lu", "tags": "01110110100100100000110011110000010110001101001101000110001101001101100012212112121121211212222111121122221221122221211121122112121112212211212211111111111111111111111111111", "positions_angstrom": [[3.617, 1.126, 7.244], [0.874, 1.494, 11.05], [8.471, 1.119, 11.727], [8.239, 0.922, 10.144], [2.63, 7.328, 5.418], [6.891, 6.548, 11.487], [4.744, 1.582, 13.04], [6.095, 4.151, 5.654], [8.978, 4.489, 13.998], [1.507, 3.139, 6.04], [9.418, 0.23, 5.871], [1.616, 8.117, 9.761], [2.141, 4.634, 5.801], [0.182, 6.115, 5.863], [6.144, 3.086, 10.074], [10.441, 2.784, 5.708], [6.279, 2.517, 5.845], [1.749, 6.162, 6.194], [7.219, 9.412, 6.723], [8.988, 1.961, 7.794], [4.466, 0.58, 11.811], [10.034, 1.417, 12.023], [2.459, 2.173, 5.144], [8.832, 9.543, 6.824], [6.699, 5.016, 11.984], [3.931, 9.238, 10.13], [0.03, 6.294, 10.888], [1.389, 7.939, 12.418], [9.32, 8.074, 6.428], [2.61, 7.685, 8.513], [4.846, 8.746, 6.184], [6.202, 2.205, 7.444], [6.778, 5.261, 6.645], [8.758, 8.742, 12.468], [9.443, 6.507, 6.799], [0.311, 1.177, 9.559], [7.647, 2.442, 12.168], [1.699, 2.822, 7.635], [9.465, 6.393, 8.431], [7.808, 2.2, 5.393], [0.628, 7.828, 10.987], [5.461, 7.2, 11.068], [3.26, 8.761, 5.961], [9.261, 4.252, 10.444], [5.09, 1.649, 5.128], [9.194, 1.832, 6.169], [3.2, 1.393, 9.634], [3.368, 0.187, 10.702], [9.324, 9.931, 8.323], [7.875, 6.525, 10.233], [3.969, 6.852, 8.827], [2.619, 8.9, 7.439], [6.53, 4.688, 8.145], [1.89, 0.231, 11.401], [6.47, 3.44, 11.619], [3.077, 2.262, 8.271], [6.088, 8.315, 7.09], [6.265, 6.781, 6.6], [9.256, 5.745, 9.9], [1.406, 2.981, 11.237], [3.602, 1.123, 5.613], [5.184, 3.029, 12.515], [8.343, 5.433, 6.3], [1.749, 6.509, 7.801], [8.105, 10.225, 12.516], [7.608, 7.593, 12.518], [5.746, 3.326, 8.522], [9.345, 0.907, 8.966], [4.86, 7.919, 9.769], [5.972, 8.356, 8.723], [3.092, 10.142, 5.111], [4.138, 3.494, 8.371], [3.028, 4.424, 19.756], [0.727, 7.87, 22.697], [0.776, 9.622, 24.652], [1.763, 2.522, 21.079], [2.141, 9.62, 23.177], [7.256, 9.654, 21.076], [9.759, 5.818, 20.712], [7.39, 2.613, 23.196], [10.676, 7.637, 20.564], [5.979, 0.868, 22.707], [0.861, 4.43, 20.529], [6.901, 0.931, 19.03], [9.982, 4.364, 24.288], [9.364, 4.573, 16.918], [8.834, 9.617, 24.718], [10.02, 2.615, 17.951], [2.739, 6.243, 16.997], [8.502, 4.363, 22.909], [1.772, 7.95, 19.195], [7.39, 6.114, 23.195], [3.577, 9.618, 24.712], [8.836, 6.117, 24.717], [2.141, 2.619, 23.175], [9.994, 9.626, 20.884], [6.146, 7.906, 20.439], [9.774, 8.731, 11.177], [9.804, 0.91, 19.077], [7.393, 9.615, 23.191], [0.766, 3.09, 16.412], [2.15, 9.7, 21.045], [6.02, 2.613, 24.668], [5.975, 4.363, 22.709], [2.14, 6.12, 23.177], [3.256, 7.87, 22.893], [1.791, 6.219, 20.985], [8.505, 7.865, 22.904], [9.98, 7.866, 24.287], [7.945, 4.365, 20.435], [7.073, 6.169, 20.962], [5.976, 7.859, 22.709], [8.835, 2.613, 24.721], [9.982, 0.867, 24.286], [6.021, 6.112, 24.668], [1.714, 9.649, 16.793], [0.725, 4.368, 22.696], [5.751, 0.999, 20.665], [10.487, 6.756, 15.81], [9.516, 8.12, 18.929], [0.777, 2.619, 24.653], [2.818, 6.263, 18.933], [7.286, 2.586, 21.126], [4.723, 4.367, 24.29], [6.02, 9.616, 24.658], [1.169, 5.177, 16.5], [7.512, 9.401, 15.765], [3.259, 0.868, 22.891], [10.351, 9.397, 16.617], [4.724, 7.866, 24.29], [4.576, 2.623, 20.746], [4.281, 7.466, 19.671], [0.812, 0.691, 20.445], [3.254, 4.372, 22.894], [0.776, 6.117, 24.654], [8.484, 9.858, 19.488], [0.73, 0.873, 22.696], [4.725, 0.866, 24.288], [9.687, 8.377, 13.782], [4.466, 2.963, 17.949], [8.507, 0.866, 22.901], [6.632, 2.425, 17.589], [3.578, 2.618, 24.704], [3.578, 6.12, 24.709], [7.06, 8.481, 18.781], [8.173, 4.756, 15.564], [0.847, 2.772, 13.808], [4.736, 9.086, 15.168], [2.016, 8.339, 15.067], [7.106, 3.991, 18.731], [6.756, 3.696, 15.824], [3.307, 9.341, 19.48], [3.462, 1.809, 13.986], [3.393, 2.654, 19.32], [1.083, 5.73, 13.756], [3.607, 9.126, 17.73], [5.948, 0.854, 13.879], [1.645, 2.336, 18.717], [7.652, 6.433, 15.708], [3.856, 0.746, 19.386], [5.984, 10.227, 15.362], [2.049, 2.498, 15.026], [1.678, 10.308, 18.754], [0.79, 7.457, 14.159], [8.451, 1.981, 17.003], [10.521, 4.195, 12.247], [1.986, 0.869, 15.946], [2.742, 4.091, 15.433], [4.812, 9.568, 20.661], [5.534, 0.854, 16.658], [9.712, 3.458, 19.786], [0.963, 5.173, 18.501], [8.825, 7.989, 16.844]]}, "run_times": ["melt and quench of 2 cells with the learned potential PET-MAD, 64 runs (173 atoms): 2,756 to 6,761 s each on 4 vCPUs (AMD EPYC, Intel Xeon).", "r²SCAN relaxation, 127 runs (173 atoms): 136 to 1,190 s each on 16 vCPUs (AMD EPYC, Intel Xeon).", "HSE06 single point, 4 runs (173 atoms): 491 to 932 s each on 16 vCPUs (AMD EPYC, Intel Xeon)."]}